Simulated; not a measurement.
{"formula": "Y2ScSnC", "space_group": "P4/mmm", "property": "Mössbauer parameters", "of": {"nucleus": "119Sn"}, "method": {"name": "r²SCAN", "program": "dft", "known_error": "In our tests its isomer shifts missed 27 measured ones by 0.12 mm/s on average, and its splittings were typically a quarter off, and too large for tin(II)."}, "notes": ["The parameters are for atoms at rest. Velocities are for the γ ray of 23.87 keV. The splitting has the sign of eQVzz, for the excited level's tabulated quadrupole moment Q of −132 mb (Stone, IAEA, INDC(NDS)-0833, 2021).", "The isomer shift is against CaSnO₃ or SnO₂, from the density at the nucleus by a straight line that is fitted to the measured shifts of 27 sites. How well it ranks similar crystals hasn't been tested.", "Spin–orbit coupling is left out, which can move the gradients at and beside Sn. In our tests it moved some heavy elements' by next to nothing, and Bi's in Bi₂Se₃ by over half."], "structure": {"cell": {"a": 4.881, "c": 4.569}, "sites": [["Y", "2e", 0, 0.5, 0.5], ["Sc", "1a", 0, 0, 0], ["Sn", "1c", 0.5, 0.5, 0], ["C", "1b", 0, 0, 0.5]], "relaxed_in": "r²SCAN", "starting_structure": "a calculated one from the Alexandria database"}, "values": {"sites": {"Sn": {"isomer_shift_mm_per_s": 1.65, "quadrupole_splitting_mm_per_s": 0.52, "Vzz_1e21_V_per_m2": -6.22, "asymmetry": 0, "Vzz_axis": "along c"}}}, "ground_state": {"method": "r²SCAN", "program": "dft", "energy_above_hull_meV_per_atom": 19, "magnetic_order": "none"}, "notes_on_the_results": {"notes": ["By Löwdin's projections, Sn's valence shell holds 1.37 s and 3.35 p electrons, of which the p orbital along the axis of Vzz holds 1.12 electrons, and the two across it 1.11 each on average. These counts move charge from anions to cations, so they compare only between sites with like neighbours, and to about 0.03 electron. In our tests an imbalance of under 0.2 electron followed the gradient poorly. In a few test crystals an s electron was worth about +3.6 mm/s of shift, and a p electron −0.4."]}, "run_times": {"this_property": ["r²SCAN single point with electric field gradients, 2 runs (5 atoms): 11 s (1,620 k-points) and 18 s (3,456 k-points) on 4 vCPUs (AMD EPYC).", "r²SCAN single point (5 atoms, 784 k-points): 8 s on 4 vCPUs (AMD EPYC).", "Together these used 2.5 vCPU-minutes."]}}